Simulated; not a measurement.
{"formula": "CsAs3O8", "space_group": "C2/c", "property": "spin–orbit splittings at the band edges", "method": {"name": "r²SCAN with spin–orbit coupling", "program": "dft", "known_error": "In our tests on 11 semiconductors with no atom heavier than tellurium, r²SCAN's split-off energies were typically 5% under the measured ones (in Carrier and Wei, arXiv:cond-mat/0403409), while its gaps are usually too narrow, and its spin splittings have had only one test against measurement (Sakano et al., arXiv:1205.3005)."}, "notes": ["The bands, and so the gap, were made self-consistent with spin–orbit coupling, with no atom moved.", "The crystal has an inversion, which with time reversal keeps every level twofold, so no band's spins are split.", "The remaining notes are on the crystal's structure and ground state.", "The gap in r²SCAN is typically 20 to 30% too narrow, by our tests."], "structure": {"cell": {"a": 8.566, "b": 11.747, "c": 7.625, "beta": 112.7}, "sites": [["Cs", "4e", 0, 0.0763, 0.25], ["As", "4e", 0, 0.4311, 0.25], ["As", "8f", 0.1222, 0.3267, 0.9284], ["O", "8f", 0.1038, 0.3244, 0.68], ["O", "8f", 0.1131, 0.3417, 0.1707], ["O", "8f", 0.1403, 0.4896, 0.9272], ["O", "8f", 0.1504, 0.1734, 0.9702]], "relaxed_in": "r²SCAN", "starting_structure": "a measured one from the Crystallography Open Database"}, "values": {"r²SCAN_gap_without_the_coupling_eV": 3.35, "r²SCAN_gap_with_the_coupling_eV": 3.36, "valence_top_at": "Γ", "conduction_bottom_at": "Γ", "valence_spin_splitting_meV": 0, "valence_spin_splitting_coefficient_α_eV_Å": 0, "conduction_spin_splitting_meV": 0, "conduction_spin_splitting_coefficient_α_eV_Å": 0}, "ground_state": {"method": "r²SCAN", "program": "dft", "energy_above_hull_meV_per_atom": 0, "magnetic_order": "none"}, "notes_on_the_results": {"notes": ["Without the coupling, neither edge is a threefold level that lies clear of the other bands, so no split-off energy is given."]}, "run_times": {"this_property": ["r²SCAN+SOC single point with band energies (24 atoms, 30 k-points, with a search for the band edges over many further k-points): 29 s on 16 vCPUs (AMD EPYC)."]}}